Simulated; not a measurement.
{"material": "amorphous W₇₉N₂₁", "family": "amorphous metals", "design": {"base": "W", "second": "N", "second_percent": 21, "third": null, "third_percent": 0, "fourth": null, "fourth_percent": 0}, "nominal_atomic_percent": {"N": 21.0, "W": 79.0}, "method": "One cell of this glass, which learned potentials quenched from the melt and DFT then relaxed. One cell's values scatter about the glass's. Where there is nitrogen, springs keep its atoms from pairing while a cell is hot, so a real melt might lose that nitrogen as gas. So fast a quench leaves more disorder than a real glass has, and the composition may really crystallise or unmix. VASP then calculated the cells in r²SCAN at one k-point, without spin. A cell counts as relaxed if no force is over 0.15 eV/Å. For the moduli, our DFT code relaxed the atoms of this cell further, to a tolerance of 0.01 eV/Å, in r²SCAN at one k-point, at VASP's volume and with spin treated as in VASP. No atom moved by more than 0.08 Å. Our DFT code then relaxed the atoms again under each of six strains, at ±1%. A cell gives no moduli if an atom then moves by over 0.15 Å. One k-point is coarse for a metal, so a finer mesh could move the moduli either way. The moduli are Voigt's averages, an upper bound. Neighbours are counted within the mean of their solid-angle shells (but within 0.4 Å of the sum of their covalent radii for a pair with N), and their means are over the atoms. The mean bond length averages each kind of bond's median. The formation energy is from the elements' crystals and molecules, whose runs had their own cutoff and k-meshes, with no correction.", "check_against_measurements": {"summary": "Against measurements on amorphous metals, this method's mean error, and its root-mean-square error in a change, were: density 3% high and 9% (31 cases); Young's modulus 9% low and 17% (58 cases, and 2 with no value). Over amorphous materials of all sorts, they were 1% high and 2% for 50 bond lengths, and 1% high and 13% for 53 coordination numbers. No formation energy or thermal conductivity was compared. Magnetisations were compared almost only for alloys rich in Fe, Co and Ni. The spins start parallel, so a dilute alloy can keep a moment here and really be no ferromagnet, as Co₄₅Y₅₅ did, with 0.12 T. Moduli for which DFT relaxed the atoms under strain, as here, weren't compared with measurements. In those that were, a learned potential proposed how the atoms shift, which relaxes them less fully, and so gives stiffer values. So this record's method is probably further below measured moduli, on average, than that comparison shows.", "properties": {"density": {"bar": "missed, with an error in a change of 9%, against a bar of 5.5% and 80% for predicting no change", "least_change_taken_as_resolved": "10%"}, "Young's modulus": {"bar": "unchecked", "least_change_taken_as_resolved": "22%"}}}, "atoms_in_the_cell": {"N": 20, "W": 77}, "density_g_per_cm3": 17.247, "youngs_modulus_gpa": 217.527, "mean_coordination": 11.216, "mean_bond_length_angstrom": 2.761, "formation_energy_ev_per_atom": 0.178, "bulk_modulus_gpa": 273.446, "shear_modulus_gpa": 79.54, "failures": [], "structure_from_the_learned_potential": {"cubic_cell_side_angstrom": 11.161, "positions_angstrom": {"N": [[9.816, 9.087, 8.35], [7.512, 5.226, 8.584], [10.242, 2.834, 10.096], [6.0, 5.98, 6.381], [3.294, 1.053, 10.414], [1.268, 9.788, 9.746], [7.319, 8.897, 1.949], [5.055, 7.265, 1.21], [8.078, 6.452, 0.982], [6.097, 9.587, 10.356], [2.475, 3.1, 8.469], [9.873, 9.425, 10.825], [4.141, 2.073, 2.761], [4.762, 0.267, 8.318], [6.666, 10.413, 4.071], [0.464, 1.384, 0.524], [8.298, 6.298, 3.465], [9.841, 0.863, 8.35], [7.257, 9.042, 7.647], [2.355, 10.676, 6.937]], "W": [[6.452, 4.063, 7.194], [8.618, 10.566, 7.506], [7.839, 6.056, 5.39], [5.52, 9.038, 2.724], [4.26, 6.51, 7.625], [2.183, 1.537, 7.134], [10.183, 11.097, 1.01], [10.964, 4.836, 9.864], [6.95, 2.933, 4.777], [2.473, 5.903, 5.346], [10.288, 2.929, 1.007], [2.849, 10.899, 8.936], [3.004, 3.917, 3.175], [9.736, 7.624, 3.786], [1.777, 6.538, 11.047], [8.609, 10.144, 3.055], [5.863, 0.753, 2.796], [8.973, 1.082, 10.09], [6.872, 7.137, 7.869], [10.479, 7.599, 9.55], [7.598, 4.481, 0.818], [1.743, 4.193, 0.844], [1.166, 6.637, 7.845], [7.242, 10.63, 0.737], [4.561, 5.19, 0.659], [0.205, 4.313, 3.191], [3.222, 8.588, 1.271], [5.697, 3.596, 2.496], [5.637, 1.383, 6.821], [2.949, 4.886, 9.393], [8.717, 4.284, 3.255], [10.165, 10.127, 5.196], [5.135, 7.641, 10.252], [8.026, 0.654, 5.086], [0.747, 8.147, 5.327], [6.513, 6.362, 2.604], [2.939, 8.668, 3.995], [0.617, 9.799, 2.833], [1.14, 2.518, 10.007], [5.187, 4.891, 4.818], [10.255, 1.45, 3.744], [10.934, 5.672, 5.355], [6.543, 0.345, 9.388], [9.576, 3.421, 5.667], [1.292, 1.686, 2.473], [2.745, 8.276, 9.432], [1.271, 2.896, 5.072], [8.097, 9.14, 9.742], [8.125, 1.828, 2.029], [0.795, 4.048, 7.45], [7.415, 8.973, 5.5], [5.295, 9.608, 7.58], [10.748, 1.232, 6.646], [6.247, 2.218, 0.044], [8.373, 3.632, 9.672], [9.711, 7.819, 6.753], [8.144, 2.027, 7.454], [2.948, 8.726, 6.637], [1.097, 6.878, 2.748], [1.691, 11.077, 4.977], [1.818, 11.057, 0.322], [5.658, 4.783, 9.601], [0.553, 8.77, 0.386], [8.976, 8.299, 1.054], [3.81, 6.412, 2.815], [4.587, 10.658, 0.152], [4.464, 2.321, 9.052], [3.985, 1.883, 4.796], [3.31, 11.061, 2.653], [0.594, 9.727, 7.721], [10.263, 5.919, 1.119], [3.647, 3.803, 6.811], [9.391, 5.33, 7.671], [8.215, 6.427, 10.134], [5.139, 7.549, 5.178], [3.648, 2.242, 0.816], [4.851, 10.404, 5.098]]}}, "structure_relaxed_by_dft": {"cubic_cell_side_angstrom": 11.16, "positions_angstrom": {"N": [[9.908, 9.046, 8.443], [7.61, 5.242, 8.628], [10.194, 2.809, 10.108], [6.066, 5.991, 6.329], [2.893, 1.41, 10.2], [1.569, 10.005, 9.597], [7.365, 8.917, 1.992], [4.988, 7.222, 1.365], [8.067, 6.483, 1.007], [6.142, 9.53, 10.286], [2.449, 3.192, 8.399], [9.889, 9.618, 10.888], [4.218, 1.948, 2.759], [5.079, 10.929, 7.472], [6.583, 10.398, 4.233], [0.463, 1.342, 0.484], [8.217, 6.277, 3.446], [9.732, 0.898, 8.375], [7.242, 9.12, 7.671], [2.392, 10.647, 6.968]], "W": [[6.495, 4.103, 7.216], [8.788, 10.473, 7.536], [7.875, 6.019, 5.367], [5.556, 9.068, 2.808], [4.349, 6.372, 7.542], [2.229, 1.535, 7.145], [10.172, 0.019, 1.043], [11.026, 4.845, 9.887], [7.013, 2.926, 4.773], [2.458, 5.961, 5.217], [10.255, 2.94, 1.003], [3.387, 11.048, 8.827], [2.974, 3.714, 3.145], [9.638, 7.649, 3.821], [1.839, 6.604, 11.14], [8.647, 10.214, 3.059], [5.909, 0.711, 2.889], [8.753, 1.019, 10.095], [7.02, 7.107, 7.825], [10.612, 7.506, 9.49], [7.554, 4.509, 0.819], [1.644, 4.26, 0.901], [1.283, 6.581, 7.771], [7.258, 10.58, 0.742], [4.5, 5.093, 0.612], [0.221, 4.39, 3.187], [3.301, 8.572, 1.306], [5.686, 3.529, 2.489], [5.391, 1.615, 6.898], [2.855, 4.988, 9.381], [8.754, 4.281, 3.222], [10.185, 10.182, 5.2], [5.052, 7.557, 10.291], [7.989, 0.603, 5.184], [0.751, 8.164, 5.312], [6.388, 6.261, 2.643], [2.953, 8.63, 3.941], [0.584, 9.805, 2.749], [1.141, 2.539, 10.032], [5.168, 4.825, 4.846], [10.137, 1.585, 3.806], [10.866, 5.677, 5.351], [6.296, 0.302, 9.243], [9.474, 3.445, 5.803], [1.18, 1.648, 2.442], [2.735, 8.302, 9.365], [1.251, 2.904, 5.051], [8.178, 9.127, 9.801], [8.084, 1.817, 1.978], [0.689, 3.944, 7.428], [7.438, 8.951, 5.541], [5.182, 9.01, 7.918], [10.742, 1.281, 6.733], [6.211, 2.152, 0.031], [8.422, 3.653, 9.695], [9.744, 7.818, 6.742], [8.021, 1.934, 7.511], [2.94, 8.691, 6.621], [0.873, 7.113, 2.619], [1.672, 11.087, 4.994], [2.071, 11.055, 0.272], [5.766, 4.93, 9.64], [0.616, 8.95, 0.197], [9.077, 8.302, 1.148], [3.609, 6.177, 2.795], [4.708, 10.663, 0.347], [4.436, 2.507, 9.26], [3.974, 1.958, 4.819], [3.335, 11.088, 2.743], [0.607, 9.789, 7.624], [10.197, 5.827, 1.106], [3.535, 3.966, 6.788], [9.467, 5.345, 7.729], [8.288, 6.48, 10.165], [5.141, 7.529, 5.108], [3.571, 2.209, 0.804], [4.822, 10.411, 5.286]]}}, "run_times": ["tight r²SCAN relaxation in our DFT code, 6 runs (97 to 104 atoms): 31 to 143 s each on 16 vCPUs (AMD EPYC, Intel Xeon).", "r²SCAN relaxations in our DFT code at a strain of each sign, 25 runs (97 to 104 atoms): 47 to 175 s each on 16 vCPUs (AMD EPYC, Intel Xeon)."]}